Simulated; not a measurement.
{"formula": "Tl5SbSe4", "space_group": "C2/m", "property": "electric field gradients and quadrupole couplings", "method": {"name": "r²SCAN+rVV10", "program": "dft", "known_error": "In our tests on 74 crystals, 83 quadrupole couplings of various elements lay typically 10% from the measured ones, and within 25% four times in five, though small ones can be far off."}, "notes": ["The gradients are for atoms at rest. Vzz is the tensor's principal value of largest size. A coupling is the size of eQVzz/h, for the isotope's tabulated quadrupole moment Q (Stone, IAEA, INDC(NDS)-0833, 2021). A site's number counts its element's sites in the structure's order.", "Spin–orbit coupling is left out, which can move the gradients at and beside Tl and Sb. In our tests it moved some heavy elements' by next to nothing, and Bi's in Bi₂Se₃ by over half.", "We haven't compared a gradient at Tl1, Tl2 and Tl3 with measurement, so the known error doesn't cover it.", "The remaining notes are on the crystal's structure and ground state.", "The ground state's two gaps alone don't show whether spin–orbit coupling has inverted the bands.", "With spin–orbit coupling a gap in r²SCAN+rVV10 is usually too narrow, unless the bands are inverted, so it needn't be nearer the real one than the gap without."], "caution": "Some of these results are doubtful; see the notes after them.", "structure": {"cell": {"a": 18.423, "b": 4.259, "c": 8.379, "beta": 113.84}, "sites": [["Tl", "2a", 0, 0, 0], ["Tl", "4i", 0.2951, 0, 0.1849], ["Tl", "4i", 0.3484, 0, 0.7226], ["Sb", "2c", 0, 0, 0.5], ["Se", "4i", 0.1607, 0, 0.5335], ["Se", "4i", 0.4635, 0, 0.2439]], "relaxed_in": "r²SCAN+rVV10", "starting_structure": "a calculated one from the Alexandria database"}, "values": {"sites": {"Tl1": {"Vzz_1e21_V_per_m2": 22.3, "asymmetry": 0.21}, "Tl2": {"Vzz_1e21_V_per_m2": -15.3, "asymmetry": 0.11}, "Tl3": {"Vzz_1e21_V_per_m2": -8.75, "asymmetry": 0.97}, "Sb": {"Vzz_1e21_V_per_m2": -1.23, "asymmetry": 0.5, "Vzz_axis": "at 71° to its shortest bond (to Se)", "isotope": "121Sb", "quadrupole_coupling_size_MHz": 16.2, "highest_NQR_line_MHz": 4.64}, "Se1": {"Vzz_1e21_V_per_m2": 5.23, "asymmetry": 0.1}, "Se2": {"Vzz_1e21_V_per_m2": -6.45, "asymmetry": 0.73}}}, "ground_state": {"method": "r²SCAN+rVV10", "program": "dft", "energy_above_hull_meV_per_atom": 34, "magnetic_order": "none"}, "notes_on_the_results": {"notes": ["By Löwdin's projections, Sb's p orbital along the axis of Vzz holds 0.80 electrons, and the two across it 0.79 each on average. These counts move charge from anions to cations, so they compare only between sites with like neighbours, and to about 0.03 electron. In our tests an imbalance of under 0.2 electron followed the gradient poorly.", "Where the asymmetry is near 1, Vzz's sign and axis say little.", "The remaining notes are on the crystal's structure and ground state.", "In r²SCAN+rVV10, a gap as narrow as this crystal's is often half the real one, or less."]}, "run_times": {"this_property": ["r²SCAN+rVV10 single point with electric field gradients (10 atoms, 135 k-points): 14 s on 16 vCPUs (Intel Xeon).", "r²SCAN+rVV10 single point (10 atoms, 135 k-points): 10 s on 16 vCPUs (AMD EPYC).", "Together these used 6.4 vCPU-minutes."]}}